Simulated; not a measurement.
{"formula": "C38H20N4O2", "space_group": "P-1", "property": "effective masses", "method": {"name": "r²SCAN+rVV10 without spin–orbit coupling or phonons, as the bare bands' conductivity masses, averaged over each edge's carriers at 300 K", "program": "The DFT code and BoltzTraP2 26.3.1"}, "notes": ["A carrier's mass is the harmonic mean over directions.", "The distance to the next band is the least at one k-point, among the states within 0.1 eV of the edge.", "Values are capped at 50 mₑ. A heavier mass is only rough, and the interpolation's noise can make it far too light.", "Coordinates of k are in the reciprocal axes of the conventional cell."], "caution": "Some of these results are doubtful; see the notes after them.", "values": {"electron_mass_mₑ": 5.5, "electron_masses_by_direction_mₑ": {"at 6° from a": 2.8, "at 7° from the normal to the ac plane": 7.2, "at 13° from c": 20}, "electron_density_of_states_mass_mₑ": 5.0, "effective_density_of_conduction_states_at_300_K_per_cm3": 2.8e+20, "conduction_bottom_at": "zone-boundary point k = (0, 0.5, −0.5)", "distance_to_the_next_conduction_band_eV": 1.86, "hole_mass_mₑ": 4.2, "hole_masses_by_direction_mₑ": {"along b": 1.6, "at 2° from a": 12, "at 2° from the normal to the ab plane": "over 50"}, "hole_density_of_states_mass_mₑ": 8.7, "effective_density_of_valence_states_at_300_K_per_cm3": 6.4e+20, "valence_top_at": "zone-boundary point k = (0.5, 0.5, −0.5)", "distance_to_the_next_valence_band_eV": 0.0}, "structure": {"cell": {"a": 7.051, "b": 9.464, "c": 10.428, "alpha": 111.11, "beta": 104.93, "gamma": 91.24}, "sites": [["C", "2i", 0.0165, 0.0859, 0.3029], ["C", "2i", 0.0425, 0.3476, 0.4726], ["C", "2i", 0.0648, 0.6116, 0.6415], ["C", "2i", 0.0843, 0.195, 0.445], ["C", "2i", 0.0864, 0.8742, 0.8071], ["C", "2i", 0.1077, 0.4594, 0.6141], ["C", "2i", 0.1298, 0.723, 0.7827], ["C", "2i", 0.1926, 0.1582, 0.5615], ["C", "2i", 0.2136, 0.4187, 0.7284], ["C", "2i", 0.234, 0.6792, 0.8953], ["C", "2i", 0.2378, 0.7016, 0.2757], ["C", "2i", 0.2544, 0.2657, 0.6982], ["C", "2i", 0.2632, 0.2694, 0.0985], ["C", "2i", 0.2724, 0.5316, 0.8691], ["C", "2i", 0.3796, 0.2618, 0.2277], ["C", "2i", 0.3927, 0.5348, 0.3831], ["C", "2i", 0.4305, 0.1143, 0.2143], ["C", "2i", 0.4394, 0.3806, 0.3621], ["C", "2i", 0.452, 0.6477, 0.5165], ["H", "2i", 0.046, 0.9688, 0.2809], ["H", "2i", 0.137, 0.9595, 0.9152], ["H", "2i", 0.1406, 0.686, 0.1708], ["H", "2i", 0.1577, 0.7436, 0.356], ["H", "2i", 0.2249, 0.0417, 0.5409], ["H", "2i", 0.282, 0.7651, 1.0033], ["H", "2i", 0.3333, 0.2339, 0.7855], ["H", "2i", 0.3463, 0.4982, 0.9566], ["H", "2i", 0.3704, 0.7804, 0.3027], ["H", "2i", 0.4185, 0.7625, 0.5316], ["O", "2i", 0.2907, 0.5531, 0.265], ["N", "2i", 0.1646, 0.2601, 0.9873], ["N", "2i", 0.4735, 0.9943, 0.2056]], "relaxed_in": "r²SCAN+rVV10", "starting_structure": "a measured one from the Crystallography Open Database"}, "ground_state": {"method": "r²SCAN+rVV10", "program": "dft", "energy_above_hull_meV_per_atom": 250, "magnetic_order": "none"}, "notes_on_the_results": {"notes": ["Holes, whose edge lies at the zone-boundary point k = (0.5, 0.5, −0.5): 1.65 mₑ along b, 11.9 at 2° from a and 55 at 2° from the normal to the ab plane, with a harmonic mean of 4.22. Their density-of-states mass, with all bands and valleys, is 8.67 mₑ. At the edge's own wavevector, the next band lies 0.24 eV lower. Among the states within 0.1 eV of the edge, that vertical distance falls to zero.", "HSE06 puts the valence top at Γ, so the holes' masses may differ from these.", "The remaining notes are on the crystal's structure and ground state.", "In our tests on crystals of molecules, so narrow a gap in r²SCAN+rVV10 was typically 25 to 40% narrower than HSE06's, which may itself be too narrow."], "on_the_method": {"known_error": "We have no test on crystals of molecules or on bands as narrow as its electrons' and holes', whose masses depend strongly on the functional, and whose real carriers often hop as small polarons."}}, "run_times": {"this_property": ["r²SCAN+rVV10 single point with band energies, 6 runs (64 atoms, 45 k-points): from 17 s (bands at 1 k-point) to 1.9 min (bands at 320 k-points) on 16 vCPUs, summing to 5.5 min.", "BoltzTraP2, band interpolation and Boltzmann transport (64 atoms, 3 bands, 586 irreducible k-points): 4 s on 4 vCPUs (Intel Xeon).", "Together these used 89 vCPU-minutes."]}}